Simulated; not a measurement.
{"title": "First ligand exchange, on hydroxylated α-Al₂O₃(0001), with 15.3 bridging OH per nm²: GaEt₃ binds at O–H and loses Et as C₂H₆", "sort": "first ligand exchange", "process": "Steps of this sort occur in a precursor's half-cycle of atomic layer deposition. These molecules and this surface are one of many combinations that were calculated for comparison, and need not be a working process.", "equation": "O–H* + GaEt₃ → O–GaEt₂* + C₂H₆", "notation": "A star marks what is bound to the surface. Et is ethyl.", "surface": "hydroxylated α-Al₂O₃(0001), with 15.3 bridging OH per nm²", "molecules": ["GaEt₃, triethylgallium (TEGa)", "C₂H₆, ethane"], "series": [{"series": "on several surfaces: GaEt₃ binds at X–H and loses Et as C₂H₆", "what_changes": "the surface", "here": "hydroxylated α-Al₂O₃(0001), with 15.3 bridging OH per nm²"}, {"series": "on hydroxylated α-Al₂O₃(0001), with 15.3 bridging OH per nm²: MEt₃ binds at O–H and loses Et as C₂H₆", "what_changes": "the central atom M", "here": "Ga"}, {"series": "on hydroxylated α-Al₂O₃(0001), with 15.3 bridging OH per nm²: GaL₃ binds at O–H and loses L as HL", "what_changes": "the ligand L", "here": "Et"}, {"series": "on hydroxylated α-Al₂O₃(0001), with 15.3 bridging OH per nm²: GaEt₃ loses one Et after another, the first as it arrives from the gas", "what_changes": "the number of ligands already lost", "here": 0}], "method": {"slab": "The slab was cut from the bulk crystal, with 4 Al–O₃–Al layers, of which the lowest is held. Each outer Al was replaced by three H. Its back is bare and relaxed. The cell has r²SCAN+rVV10's own lattice constants. For this record DFT relaxed all but the 35 held atoms of the slab's 154 (Al₄₉H₂₁O₈₄), in a periodic cell of 12.58 by 12.58 Å at 120° (1.37 nm²) that is 25 Å high.", "dft": "Plane-wave PAW DFT in our DFT code, with a cutoff of 540 eV (around which the plane waves fade out), the Γ point alone, Gaussian smearing of 0.01 eV and a dipole correction. Each gas is one molecule in a box, at the same cutoff. Structures were converged on r²SCAN+rVV10's own forces, to 0.03 eV/Å unless a doubt says otherwise, by our optimiser, in which a learned potential only chooses the next point. Each energy is then a single point with a search for lower electronic states, magnetic ones included. The values in HSE06-D3(BJ), rev-vdW-DF2, RPBE and ωB97M-V are such single points on r²SCAN+rVV10's structures, and not those methods' own minima or saddles. RPBE has no dispersion term, so can put a state that dispersion binds, as it does a large adsorbed molecule, far too high.", "search": "Paths were searched with the potential PET-MAD (PET-MAD-S 1.6, learned from r²SCAN without spin), with D3(BJ) added. From 28 choices of reacting atoms it relaxed 213 poses with the bonds half made, tried to climb from 32 of them to saddles, and drove the bonds from 20 other starts, and found 51 paths, repeats included. The choices were of these sorts: at an OH bonded to two Al, with that group's own hydrogen; at an OH bonded to two Al, with the proton of a neighbour, an OH bonded to two Al; at an OH bonded to two Al, with that group's own hydrogen, from a start that also touches an OH bonded to two Al. A second learned potential made 192 further searches for saddles and relaxed 200 poses of the adsorbed gas. 3 of the lowest paths were then tried in DFT. The record gives one that runs downhill from the gas if there is one, and otherwise the lowest, preferring those without side reactions. Each saddle has a negative curvature in DFT, and was followed down on both sides. A lower path, or another reaction altogether, may exist. Any barrier between the gas and the path's start wasn't searched for in DFT.", "zero_point_terms": "They are harmonic, from the vibrations of 15 atoms at and around the reacting bonds, with all the others held. Each is for r²SCAN+rVV10's own states, and needn't suit a method whose value is between others. None is given for a value whose free molecule isn't wholly among those atoms.", "warnings": "The optimiser's points go through the program's interface for dynamics, which can warn of a trajectory's energy whenever the search jumps to an unrelated structure. A real change of electronic state at a given structure shows against its single point, and is then listed as a doubt."}, "known_errors": ["This sort of step missed our check against measurements. Against 4 measured apparent activation energies, of silanes with silica's OH and of water with Al–CH₃, with zero-point terms added, r²SCAN+rVV10 was off by 0.27 eV on average (31% of their mean size), and too low in 2. On the same structures the error was 0.26 eV (30%) in HSE06-D3(BJ), 0.28 eV (33%) in rev-vdW-DF2, 0.48 eV (56%) in RPBE. Of 5 differences over 0.3 eV between those cases, r²SCAN+rVV10 had the right sign in 3, and was off by 0.45 eV (55%) on average. One reference was measured in supercritical CO₂, and one is our slope through two measured rates. No barrier of a metal precursor, or on a nitride, was checked. As a rough test of energies, one molecule's ligand exchanges in r²SCAN+rVV10 released this share of a whole cycle's measured heat, which includes the film's condensation: 72% for Al₂O₃.", "In 97 random steps of this kind, searched with one potential, a second search with twice the tries found a path more than 0.1 eV lower, or one with no barrier, in 16, where barriers averaged 0.9 eV. Three slower ones hadn't ended, and neither search can find a mechanism that wasn't among its routes.", "On our structures, mostly of non-metals, VASP's single points repeated 133 of r²SCAN+rVV10's barriers to 0.008 eV on average (1% of their mean size), and 159 reaction energies to 0.012 eV (1%). A finer k-mesh moved such values by under 0.01 eV on average (under 1%), and by 0.17 eV at most.", "Energies are electronic ones, extrapolated to no smearing, with no zero-point, thermal or entropy terms and no spin–orbit coupling. They hold for this slab and coverage, and the slab's size wasn't varied for this case."], "reacting_bonds": {"site_and_mechanism": "at an OH bonded to two Al, with the proton of a neighbour, an OH bonded to two Al", "bonds_to_form": ["H144–C164", "Ga155–O128"], "bonds_to_break": ["O124–H144", "Ga155–C164"], "pairs_that_the_search_drew_together": ["H151–O124"], "bonds_free_to_break_or_stay": ["O128–H151"]}, "outcome": "One saddle was found on the path.", "values": [{"quantity": "barrier", "definition": "The energy of the saddle less that of the path's start.", "eV": {"r²SCAN+rVV10": 1.07, "HSE06-D3(BJ)": 1.12, "rev-vdW-DF2": 1.04, "RPBE": 1.21, "ωB97M-V": 1.22}, "agreement": "The slab's 4 methods with dispersion span 0.18 eV, or 17% of r²SCAN+rVV10's value.", "zero_point_term_to_add_eV": {"r²SCAN+rVV10": -0.12}}, {"quantity": "saddle's energy from the gas", "definition": "The energy of the saddle less that of the reactants apart. It's negative where the saddle lies below the gas's level.", "eV": {"r²SCAN+rVV10": -0.21, "HSE06-D3(BJ)": -0.23, "rev-vdW-DF2": 0.0, "RPBE": 1.7, "ωB97M-V": -0.1}, "agreement": "The slab's 4 methods with dispersion span 0.23 eV, or 110% of r²SCAN+rVV10's value. RPBE, without dispersion, has the opposite sign to r²SCAN+rVV10."}, {"quantity": "reverse barrier", "definition": "The energy of the saddle less that of the path's end.", "eV": {"r²SCAN+rVV10": 1.34, "HSE06-D3(BJ)": 1.4, "rev-vdW-DF2": 1.33, "RPBE": 1.66, "ωB97M-V": 1.46}, "agreement": "The slab's 4 methods with dispersion span 0.13 eV, or 10% of r²SCAN+rVV10's value.", "zero_point_term_to_add_eV": {"r²SCAN+rVV10": -0.14}}, {"quantity": "largest rise", "definition": "Each method's own largest rise from one state to a later one, between the reactants and the products, among the states that it calculated. In r²SCAN+rVV10 it's from the path's start to the saddle.", "eV": {"r²SCAN+rVV10": 1.07, "HSE06-D3(BJ)": 1.12, "rev-vdW-DF2": 1.04, "RPBE": 1.7, "ωB97M-V": 1.22}, "agreement": "The slab's 4 methods with dispersion span 0.18 eV, or 17% of r²SCAN+rVV10's value.", "zero_point_term_to_add_eV": {"r²SCAN+rVV10": -0.12}}, {"quantity": "adsorption energy", "definition": "The energy of the path's start less that of the reactants apart. It's negative where the gas binds, before it reacts. Only places near the reacting sites were searched.", "eV": {"r²SCAN+rVV10": -1.27, "HSE06-D3(BJ)": -1.35, "rev-vdW-DF2": -1.03, "RPBE": 0.49, "ωB97M-V": -1.32}, "agreement": "The slab's 4 methods with dispersion agree on the sign, and span 0.32 eV, or 25% of r²SCAN+rVV10's value. RPBE, without dispersion, has the opposite sign to r²SCAN+rVV10."}, {"quantity": "reaction energy", "definition": "The energy of the products apart less that of the reactants apart. It's negative where the step releases energy. The surface after was relaxed from this path's end, and may not be in its lowest form.", "eV": {"r²SCAN+rVV10": -1.23, "HSE06-D3(BJ)": -1.3, "rev-vdW-DF2": -1.06, "RPBE": -0.22, "ωB97M-V": -1.21}, "agreement": "The slab's 4 methods with dispersion agree on the sign, and span 0.24 eV, or 20% of r²SCAN+rVV10's value. RPBE, without dispersion, has the same sign as r²SCAN+rVV10."}, {"quantity": "reaction energy to the lowest product found", "definition": "The same equation's energy, to the lowest product of a separate search over sites and conformers, which a learned potential proposed and DFT relaxed. No path to that product was calculated. This case's series take this value. Its route or site, before it relaxed: with the Ga set on three O of the face's, in a search over the places beside its anchor. In it O121 is bonded to Al107, Ga155 and Al100; Ga155 is bonded to O121, C171, C157 and O128.", "eV": {"r²SCAN+rVV10": -1.72, "HSE06-D3(BJ)": -1.79, "rev-vdW-DF2": -1.52, "RPBE": -0.62, "ωB97M-V": -1.73}, "agreement": "The slab's 4 methods with dispersion agree on the sign, and span 0.27 eV, or 16% of r²SCAN+rVV10's value. RPBE, without dispersion, has the same sign as r²SCAN+rVV10."}, {"quantity": "reaction energy before anything leaves", "definition": "The energy of the path's end less that of the reactants apart.", "eV": {"r²SCAN+rVV10": -1.54, "HSE06-D3(BJ)": -1.63, "rev-vdW-DF2": -1.33, "RPBE": 0.04, "ωB97M-V": -1.56}, "agreement": "The slab's 4 methods with dispersion agree on the sign, and span 0.30 eV, or 19% of r²SCAN+rVV10's value. RPBE, without dispersion, has the opposite sign to r²SCAN+rVV10."}, {"quantity": "desorption energy of what leaves", "definition": "The energy of the products apart less that of the path's end. It includes the surface's relaxation afterwards, and no barrier to it was searched for.", "eV": {"r²SCAN+rVV10": 0.31, "HSE06-D3(BJ)": 0.33, "rev-vdW-DF2": 0.27, "RPBE": -0.26, "ωB97M-V": 0.34}, "agreement": "The slab's 4 methods with dispersion agree on the sign, and span 0.07 eV, or 23% of r²SCAN+rVV10's value. RPBE, without dispersion, has the opposite sign to r²SCAN+rVV10."}], "rate_constants": {"about": "log₁₀ of rates in s⁻¹ over one saddle at one site, by harmonic transition-state theory. Each takes its method's energies, and r²SCAN+rVV10's quantum vibrations of the atoms that the zero-point terms cover, with those under 50 cm⁻¹ raised to that. The spread is that of the methods with dispersion. It isn't the whole error, since tunnelling, other paths, anharmonic motion and the other atoms' entropy are left out. None is given where a barrier is too low for the theory, or from a molecule that the method binds by under 3kT. They haven't been checked against measurements, and aren't rates of growth or etching.", "tables": [{"of": "From the path's start over the saddle. The molecule can desorb instead, so this doesn't rank gases by how readily they react.", "rates": [{"celsius": 100, "log10_per_second": {"r²SCAN+rVV10": -0.1, "HSE06-D3(BJ)": -0.8, "rev-vdW-DF2": 0.3, "RPBE": null, "ωB97M-V": -2.2}, "spread_in_decades": 2.5}, {"celsius": 200, "log10_per_second": {"r²SCAN+rVV10": 2.6, "HSE06-D3(BJ)": 2.0, "rev-vdW-DF2": 2.9, "RPBE": null, "ωB97M-V": 0.9}, "spread_in_decades": 2.0}, {"celsius": 300, "log10_per_second": {"r²SCAN+rVV10": 4.4, "HSE06-D3(BJ)": 3.9, "rev-vdW-DF2": 4.6, "RPBE": null, "ωB97M-V": 3.0}, "spread_in_decades": 1.6}, {"celsius": 400, "log10_per_second": {"r²SCAN+rVV10": 5.6, "HSE06-D3(BJ)": 5.2, "rev-vdW-DF2": 5.8, "RPBE": null, "ωB97M-V": 4.4}, "spread_in_decades": 1.4}]}, {"of": "Backwards from the path's end over the saddle. The molecule can desorb instead, so this doesn't rank gases by how readily they react.", "rates": [{"celsius": 100, "log10_per_second": {"r²SCAN+rVV10": -3.8, "HSE06-D3(BJ)": -4.6, "rev-vdW-DF2": -3.7, "RPBE": null, "ωB97M-V": -5.5}, "spread_in_decades": 1.8}, {"celsius": 200, "log10_per_second": {"r²SCAN+rVV10": -0.3, "HSE06-D3(BJ)": -1.0, "rev-vdW-DF2": -0.3, "RPBE": null, "ωB97M-V": -1.7}, "spread_in_decades": 1.4}, {"celsius": 300, "log10_per_second": {"r²SCAN+rVV10": 1.9, "HSE06-D3(BJ)": 1.4, "rev-vdW-DF2": 1.9, "RPBE": null, "ωB97M-V": 0.8}, "spread_in_decades": 1.1}, {"celsius": 400, "log10_per_second": {"r²SCAN+rVV10": 3.5, "HSE06-D3(BJ)": 3.0, "rev-vdW-DF2": 3.5, "RPBE": null, "ωB97M-V": 2.5}, "spread_in_decades": 1.0}]}]}, "notes": ["DFT's first path began with a bond already parted or formed, and the way there raised its top to +0.02 eV from the reactants apart in r²SCAN+rVV10. It then tried the proposed paths that start whole and whose saddles lay below that. This record gives the second path. The first's last energy is -1.61 eV."], "states": {"about": "All of these are r²SCAN+rVV10's, unless a key names another method. An atom's number is its place in the cell, and a bonded neighbour is any atom within about 1.3 times the sum of the covalent radii, which at a saddle can be a mere contact. Energies count from the surface before the step, with any arriving gas far away. An imaginary wavenumber is from DFT's curvature along a direction that the optimiser's model gave, so its size is a lower limit. Stiff vibrations are the harmonic ones above 1300 cm⁻¹, of the atoms around the reacting bonds alone. A slab's gap and edges are those of the whole thin slab at its k-points, surface states and underside included, so they aren't the material's own. Where a molecule has no bound empty level, its LUMO is a state of its box. The dipole is the whole cell's, and is positive where its positive end is on top.", "in_order": [{"state": "the surface before the step", "is": "a minimum", "lengths_Å": {"O124–H144": 0.96, "H151–O124": 2.08, "O128–H151": 0.97}, "stiff_vibrations_per_cm": [3614, 3893], "bonded_neighbours_Å": {"O124": "H144 0.96, Al110 1.82, Al103 1.93", "O128": "H151 0.97, Al109 1.82, Al100 1.93", "H144": "O124 0.96", "H151": "O128 0.97"}, "bader_charges_e": {"O124": -1.44, "O128": -1.5, "H144": 0.57, "H151": 0.62}, "gap_eV": {"r²SCAN+rVV10": 5.0, "HSE06-D3(BJ)": 5.69}, "band_edges_from_the_vacuum_eV": {"r²SCAN+rVV10": {"highest_filled": -5.57, "lowest_empty": -0.57}, "HSE06-D3(BJ)": {"highest_filled": -6.32, "lowest_empty": -0.63}}, "dipole_e_Å": 0.84}, {"state": "the arriving gas", "is": "a molecule of GaC₆H₁₅", "lengths_Å": {"Ga155–C164": 1.97}, "stiff_vibrations_per_cm": [1439, 2997, 3033], "bonded_neighbours_Å": {"Ga155": "C171 1.97, C157 1.97, C164 1.97", "C164": "H169 1.10, H168 1.10, C163 1.53, Ga155 1.97"}, "bader_charges_e": {"Ga155": 1.26, "C164": -0.36}, "homo_lumo_gap_eV": {"r²SCAN+rVV10": 4.79, "HSE06-D3(BJ)": 5.53}}, {"state": "the path's start", "is": "a minimum", "energy_eV": -1.27, "lengths_Å": {"H144–C164": 2.4, "Ga155–O128": 2.13, "O124–H144": 0.96, "Ga155–C164": 2.0, "H151–O124": 2.05, "O128–H151": 0.98}, "stiff_vibrations_per_cm": [1475, 2984, 3020, 3440, 3881], "bonded_neighbours_Å": {"O124": "H144 0.96, Al110 1.81, Al103 1.91", "O128": "H151 0.98, Al109 1.88, Al100 2.09, Ga155 2.13", "H144": "O124 0.96", "H151": "O128 0.98", "Ga155": "C164 2.00, C157 2.01, C171 2.01, O128 2.13", "C164": "H168 1.10, H169 1.10, C163 1.53, Ga155 2.00"}, "bader_charges_e": {"O124": -1.46, "O128": -1.46, "H144": 0.59, "H151": 0.64, "Ga155": 1.36, "C164": -0.35, "sum over the atoms from the gas": -0.05}, "gap_eV": {"r²SCAN+rVV10": 4.78, "HSE06-D3(BJ)": 5.27}, "dipole_e_Å": 0.45}, {"state": "the saddle", "is": "a saddle", "energy_eV": -0.21, "lengths_Å": {"H144–C164": 1.46, "Ga155–O128": 1.88, "O124–H144": 1.17, "Ga155–C164": 2.22, "H151–O124": 0.99, "O128–H151": 1.95}, "angles_deg": {"O124–H144–C164": 169, "Ga155–C164–H144": 75, "C164–Ga155–O128": 115, "H151–O128–Ga155": 92}, "imaginary_wavenumber_per_cm": 808, "stiff_vibrations_per_cm": [1315, 1483, 1747, 2982, 3013, 3354], "bonded_neighbours_Å": {"O124": "H151 0.99, H144 1.17, Al110 1.90, Al103 2.07", "O128": "Al109 1.80, Al100 1.91, Ga155 1.88", "H144": "O124 1.17", "H151": "O124 0.99", "Ga155": "O128 1.88, C157 2.01, C171 2.02, C164 2.22", "C164": "H169 1.10, H168 1.10, C163 1.53, Ga155 2.22"}, "bader_charges_e": {"O124": -1.4, "O128": -1.56, "H144": 0.52, "H151": 0.64, "Ga155": 1.46, "C164": -0.44}, "gap_eV": {"r²SCAN+rVV10": 4.77, "HSE06-D3(BJ)": 5.29}, "dipole_e_Å": 0.52}, {"state": "the path's end", "is": "a minimum", "energy_eV": -1.54, "lengths_Å": {"H144–C164": 1.09, "Ga155–O128": 1.87, "O124–H144": 2.67, "Ga155–C164": 3.59, "H151–O124": 0.97, "O128–H151": 2.2}, "stiff_vibrations_per_cm": [1405, 1485, 1496, 3011, 3075, 3086, 3624], "bonded_neighbours_Å": {"O124": "H151 0.97, Al110 1.81, Al103 1.90", "O128": "Al109 1.81, Al100 1.92, Ga155 1.87", "H144": "C164 1.09", "H151": "O124 0.97", "Ga155": "O128 1.87, O113 2.07, C171 2.00, C157 2.01", "C164": "H168 1.09, H169 1.09, H144 1.09, C163 1.52"}, "bader_charges_e": {"O124": -1.5, "O128": -1.55, "H144": -0.02, "H151": 0.62, "Ga155": 1.53, "C164": 0.05}, "gap_eV": {"r²SCAN+rVV10": 4.84, "HSE06-D3(BJ)": 5.35}, "dipole_e_Å": 0.52, "other_bonds_since_the_reactants": "O113–Ga155 formed, and Al99–O113 parted"}, {"state": "the surface after the step", "is": "a minimum", "lengths_Å": {"Ga155–O128": 1.86, "H151–O124": 0.97, "O128–H151": 2.19}, "stiff_vibrations_per_cm": [3628], "bonded_neighbours_Å": {"O124": "H151 0.97, Al110 1.81, Al103 1.90", "O128": "Al109 1.81, Al100 1.92, Ga155 1.86", "H151": "O124 0.97", "Ga155": "O128 1.86, O113 2.06, C171 2.00, C157 2.01"}, "bader_charges_e": {"O124": -1.5, "O128": -1.55, "H151": 0.63, "Ga155": 1.53}, "gap_eV": {"r²SCAN+rVV10": 4.84, "HSE06-D3(BJ)": 5.36}, "band_edges_from_the_vacuum_eV": {"r²SCAN+rVV10": {"highest_filled": -5.52, "lowest_empty": -0.69}, "HSE06-D3(BJ)": {"highest_filled": -6.12, "lowest_empty": -0.76}}, "dipole_e_Å": 0.54, "other_bonds_since_the_reactants": "O113–Ga155 formed, and Al99–O113 parted"}, {"state": "the leaving gas", "is": "a molecule of C₂H₆", "lengths_Å": {"H144–C164": 1.09}, "stiff_vibrations_per_cm": [1407, 1503, 1504, 3033, 3093, 3094], "bonded_neighbours_Å": {"H144": "C164 1.09", "C164": "H168 1.09, H169 1.09, H144 1.09, C163 1.52"}, "bader_charges_e": {"H144": -0.02, "C164": 0.06}, "homo_lumo_gap_eV": {"r²SCAN+rVV10": 8.37, "HSE06-D3(BJ)": 8.77}}]}, "structures": {"about": "Positions in Å of the reacting groups and the atoms that hold them, with the vacuum along +z. The slab is periodic in its plane, so two bonded atoms may be printed a cell apart. The minima and saddles are r²SCAN+rVV10's.", "the path's start": "Al100 1.77 5.19 11.37; Al103 5.39 8.29 11.39; Al109 3.59 3.11 11.71; Al110 2.68 7.80 11.72; O113 2.45 2.01 12.61; O124 4.23 7.31 12.53; O128 3.24 4.64 12.75; H144 4.41 7.45 13.46; H151 3.99 5.27 12.63; Ga155 3.22 4.55 14.88; C156 5.70 3.08 15.80; C157 4.20 2.92 15.53; H158 6.11 2.24 16.38; H159 6.32 3.15 14.90; H160 5.90 3.99 16.38; H161 3.70 2.75 16.49; H162 4.03 1.99 14.97; C163 3.27 7.46 15.69; C164 4.14 6.22 15.50; H165 2.40 7.24 16.31; H166 3.81 8.28 16.19; H167 2.88 7.88 14.76; H168 5.04 6.44 14.92; H169 4.52 5.92 16.48; C170 0.65 3.15 15.67; C171 1.31 4.52 15.53; H172 0.45 2.68 14.71; H173 1.29 2.46 16.23; H174 -0.31 3.20 16.21; H175 1.47 4.94 16.54; H176 0.62 5.25 15.08", "the saddle": "Al100 1.79 5.17 11.44; Al103 5.42 8.31 11.36; Al109 3.57 3.17 11.75; Al110 2.64 7.80 11.69; O113 2.45 2.00 12.62; O124 4.19 7.19 12.59; O128 3.18 4.68 12.66; H144 4.16 6.92 13.73; H151 4.30 6.25 12.32; Ga155 3.34 4.89 14.52; C156 6.00 3.78 15.65; C157 4.49 3.58 15.52; H158 6.42 3.21 16.48; H159 6.57 3.46 14.76; H160 6.25 4.83 15.83; H161 4.05 3.67 16.52; H162 4.27 2.54 15.23; C163 3.34 8.02 15.55; C164 4.23 6.82 15.19; H165 2.32 7.71 15.77; H166 3.72 8.56 16.43; H167 3.28 8.74 14.73; H168 5.27 7.14 15.03; H169 4.31 6.18 16.08; C170 1.02 3.56 15.79; C171 1.56 4.97 15.48; H172 0.81 2.98 14.89; H173 1.74 2.98 16.37; H174 0.09 3.60 16.38; H175 1.79 5.47 16.43; H176 0.77 5.58 15.04", "the path's end": "Al100 1.81 5.17 11.45; Al103 5.39 8.30 11.42; Al109 3.61 3.17 11.73; Al110 2.70 7.78 11.74; O113 2.59 2.15 13.02; O124 4.23 7.38 12.60; O128 3.15 4.63 12.70; H144 3.72 6.26 14.97; H151 4.42 6.42 12.67; Ga155 2.84 3.75 14.32; C156 5.68 3.80 15.64; C157 4.31 3.10 15.52; H158 6.19 3.52 16.56; H159 6.37 3.53 14.83; H160 5.58 4.89 15.64; H161 3.83 3.15 16.51; H162 4.47 2.03 15.34; C163 2.45 7.81 15.80; C164 3.66 6.89 15.86; H165 1.51 7.24 15.80; H166 2.41 8.47 16.67; H167 2.47 8.43 14.90; H168 4.59 7.46 15.89; H169 3.64 6.24 16.74; C170 0.47 2.93 15.81; C171 1.26 4.19 15.46; H172 0.02 2.47 14.92; H173 1.12 2.17 16.25; H174 -0.33 3.12 16.53; H175 1.71 4.61 16.37; H176 0.58 4.98 15.11"}, "run_times": ["search for the step's paths with the learned potential PET-MAD and D3(BJ) (176 atoms): 3,172 s on 16 vCPUs (Intel Xeon).", "first guesses at the step's saddles with the learned potential PET-MAD and D3(BJ) (176 atoms): 750 s on 16 vCPUs (AMD EPYC).", "searches for saddles and their ends with a learned potential, and not DFT, 3 runs (176 atoms): 38 to 231 s each on one shared H100.", "turning groups about their bonds, with no energies: 3 s on 4 vCPUs (Intel Xeon).", "relaxations with a learned potential, and not DFT, 2 runs (168 to 176 atoms): 39 to 51 s each on one shared H100.", "checks of the proposed structures with the learned potential PET-MAD and D3(BJ), 2 runs (176 atoms): 42 to 446 s each on 8 vCPUs (AMD EPYC, Intel Xeon).", "r²SCAN+rVV10 relaxation in our DFT code, with the learned potential PET-MAD choosing the steps, 25 runs (154 to 176 atoms): 34 to 145 s each on 16 vCPUs (AMD EPYC, Intel Xeon).", "r²SCAN+rVV10 single point in our DFT code, with a search for lower electronic states, 34 runs (154 to 176 atoms): 48 to 179 s each on 16 vCPUs (AMD EPYC, Intel Xeon).", "r²SCAN+rVV10 relaxation of a molecule in our DFT code, with the learned potential PET-MAD choosing the steps, 5 runs (8 to 22 atoms): 15 to 41 s each on 8 vCPUs (AMD EPYC, Intel Xeon).", "r²SCAN+rVV10 single point of a molecule in our DFT code, with a search for lower electronic states, 5 runs (8 to 22 atoms): 21 to 35 s each on 8 vCPUs (AMD EPYC, Intel Xeon).", "r²SCAN+rVV10 search for saddles and their ends in our DFT code, with the learned potential PET-MAD choosing the steps, 4 runs (176 atoms): 1,152 to 1,487 s each on 16 vCPUs (AMD EPYC, Intel Xeon).", "search for the lowest product with the learned potential PET-MAD and D3(BJ) (176 atoms): 569 s on 16 vCPUs (AMD EPYC).", "relaxations with the learned potential PET-MAD and D3(BJ) (168 atoms): 250 s on 16 vCPUs (AMD EPYC).", "rev-vdW-DF2 single point in our DFT code, with a search for lower electronic states, 4 runs (154 to 168 atoms): 30 to 143 s each on 16 vCPUs (AMD EPYC, Intel Xeon).", "RPBE single point in our DFT code, with a search for lower electronic states, 4 runs (154 to 168 atoms): 23 to 96 s each on 16 vCPUs (AMD EPYC, Intel Xeon).", "HSE06-D3(BJ) single point in our DFT code, with a search for lower electronic states, 3 runs (154 to 168 atoms): 16 to 18 s each on one H100.", "ωB97M-V single point in our DFT code, with a search for lower electronic states, 2 runs (168 atoms): 33 to 34 s each on one H100.", "rev-vdW-DF2 single point of a molecule in our DFT code, with a search for lower electronic states, 3 runs (8 to 22 atoms): 20 to 26 s each on 8 vCPUs (AMD EPYC, Intel Xeon).", "RPBE single point of a molecule in our DFT code, with a search for lower electronic states, 3 runs (8 to 22 atoms): 12 to 16 s each on 8 vCPUs (AMD EPYC, Intel Xeon).", "HSE06-D3(BJ) single point of a molecule in our DFT code, with a search for lower electronic states (22 atoms): 9 s on one H200.", "ωB97M-V single point of a molecule in our DFT code, with a search for lower electronic states (22 atoms): 14 s on one H200.", "HSE06-D3(BJ) single point of a molecule in our DFT code, with a search for lower electronic states, 2 runs (8 atoms): 20 to 30 s each on 8 vCPUs (AMD EPYC, Intel Xeon).", "ωB97M-V single point of a molecule in our DFT code, with a search for lower electronic states, 2 runs (8 atoms): 57 to 71 s each on 8 vCPUs (AMD EPYC, Intel Xeon).", "HSE06-D3(BJ) single point in our DFT code, with a search for lower electronic states (154 atoms): 17 s on one H200.", "ωB97M-V single point in our DFT code, with a search for lower electronic states, 2 runs (154 atoms): 21 to 31 s each on one H200.", "rev-vdW-DF2 single points on 5 structures in our DFT code, with a search for lower electronic states (176 atoms): 329 s on 16 vCPUs (AMD EPYC).", "RPBE single points on 5 structures in our DFT code, with a search for lower electronic states (176 atoms): 223 s on 16 vCPUs (Intel Xeon).", "HSE06-D3(BJ) single points on 5 structures in our DFT code, with a search for lower electronic states (176 atoms): 71 s on one H200.", "ωB97M-V single points on 5 structures in our DFT code, with a search for lower electronic states (176 atoms): 124 s on one H200.", "r²SCAN+rVV10 force constants by finite differences in our DFT code, 11 runs (154 to 176 atoms): 337 to 1,001 s each on 16 vCPUs (AMD EPYC).", "r²SCAN+rVV10 force constants by finite differences in our DFT code, 3 runs (8 to 22 atoms): 99 to 482 s each on 8 vCPUs (AMD EPYC, Intel Xeon).", "rev-vdW-DF2 single points on 4 structures in our DFT code, with a search for lower electronic states (176 atoms): 194 s on 16 vCPUs (AMD EPYC).", "RPBE single points on 4 structures in our DFT code, with a search for lower electronic states (176 atoms): 145 s on 16 vCPUs (AMD EPYC).", "HSE06-D3(BJ) single points on 4 structures in our DFT code, with a search for lower electronic states (176 atoms): 81 s on one H200.", "ωB97M-V single points on 4 structures in our DFT code, with a search for lower electronic states (176 atoms): 99 s on one H200."]}